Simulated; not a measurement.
{"formula": "PtGeSe", "space_group": "Pca2_1", "property": "Seebeck coefficient against doping and temperature", "of": {"carriers": "holes"}, "method": {"name": "Boltzmann equation at a constant relaxation time, on HSE06's bands with spin–orbit coupling, as our own script fitted them to its levels and r²SCAN's", "program": "The DFT code and BoltzTraP2 26.3.1", "known_error": "In our tests on 16 doped crystals with gaps under 1 eV in r²SCAN, it missed 66 measured coefficients by 20 μV/K in the median, and nine in ten by under 70."}, "notes": ["BoltzTraP2 interpolated the bands from 594 k-points that symmetry leaves distinct, and misses further points near the edges by about 4 meV.", "Each mass is that of one parabolic band with as many holes and the same conductivity or Seebeck coefficient. Those are of the holes alone, and count the undoped crystal's own among them.", "The values without an axis are for grains of all orientations side by side.", "While one sign of carrier conducts, the coefficient depends on how the relaxation time changes with energy, and not on its length. The second set of values has scattering in proportion to the density of states, which in doped crystals missed measurements by more, nearly always falling short, and sometimes had the wrong sign.", "The highest power factor is sought among the dopings of 10¹⁷ to 10²¹ per cm³ that give the coefficient the carriers' own sign, and leave the Fermi level within 0.5 eV of the gap.", "Doping only moves the Fermi level in the static crystal's bands, which is crude at 10²¹ per cm³. Phonon drag and polarons are left out, and whether the crystal can be so doped or so heated isn't calculated."], "caution": "Some of these results are doubtful; see the notes after them.", "structure": {"cell": {"a": 6.054, "b": 6.111, "c": 6.025}, "sites": [["Pt", "4a", -0.0095, 0.2605, 0], ["Ge", "4a", 0.1177, 0.6253, 0.1212], ["Se", "4a", 0.1166, 0.1368, 0.3886]], "relaxed_in": "r²SCAN", "starting_structure": "a measured one from the Crystallography Open Database"}, "values": {"net_doping_per_cm3": [1e+18, 1e+19, 1e+20, 1e+21], "seebeck_coefficient_microvolt_per_K": {"300 K": [466, 282, 156, 55], "600 K": [629, 433, 251, 101], "900 K": [492, 499, 309, 135]}, "seebeck_coefficient_with_scattering_by_density_of_states_microvolt_per_K": {"300 K": [351, 164, 46, 14], "600 K": [486, 292, 126, 33], "900 K": [47, 367, 193, 59]}, "seebeck_coefficient_by_axis_microvolt_per_K": {"a": {"300 K": [458, 274, 149, 51], "600 K": [619, 423, 243, 99], "900 K": [487, 493, 304, 135]}, "b": {"300 K": [462, 277, 147, 53], "600 K": [620, 424, 244, 99], "900 K": [545, 493, 303, 132]}, "c": {"300 K": [492, 310, 182, 60], "600 K": [658, 462, 275, 106], "900 K": [422, 516, 324, 141]}}, "conductivity_over_relaxation_time_1e18_per_ohm_m_s": {"300 K": [0.089, 0.88, 8.1, 64], "600 K": [0.075, 0.74, 7.1, 56], "900 K": [0.078, 0.61, 6.0, 49]}, "conductivity_over_relaxation_time_by_axis_1e18_per_ohm_m_s": {"a": {"300 K": [0.097, 0.95, 8.4, 58], "600 K": [0.076, 0.75, 7.1, 52], "900 K": [0.076, 0.6, 5.7, 46]}, "b": {"300 K": [0.12, 1.2, 11, 76], "600 K": [0.097, 0.96, 9.0, 68], "900 K": [0.093, 0.76, 7.4, 58]}, "c": {"300 K": [0.048, 0.48, 5.3, 57], "600 K": [0.052, 0.52, 5.3, 49], "900 K": [0.066, 0.48, 4.8, 42]}}, "undoped_seebeck_coefficient_microvolt_per_K": {"600 K": -192, "900 K": -130}, "undoped_seebeck_coefficient_with_scattering_by_density_of_states_microvolt_per_K": {"600 K": -587, "900 K": -415}, "undoped_seebeck_coefficient_by_axis_microvolt_per_K": {"a": {"600 K": -188, "900 K": -130}, "b": {"600 K": 23, "900 K": 4}, "c": {"600 K": -405, "900 K": -257}}, "undoped_conductivity_over_relaxation_time_1e18_per_ohm_m_s": {"600 K": 0.0016, "900 K": 0.056}, "undoped_conductivity_over_relaxation_time_by_axis_1e18_per_ohm_m_s": {"a": {"600 K": 0.0016, "900 K": 0.055}, "b": {"600 K": 0.0016, "900 K": 0.055}, "c": {"600 K": 0.0016, "900 K": 0.059}}, "undoped_carriers_of_each_sign_per_cm3": {"600 K": 7700000000000000.0, "900 K": 3.3e+17}, "fermi_level_below_the_valence_band_top_eV": {"300 K": [-0.06, 0.0, 0.09, 0.24], "600 K": [-0.21, -0.09, 0.04, 0.22], "900 K": [-0.39, -0.22, -0.04, 0.19]}, "conductivity_mass_in_electron_masses": {"300 K": [0.32, 0.32, 0.35, 0.44], "600 K": [0.38, 0.38, 0.39, 0.5], "900 K": [0.46, 0.46, 0.47, 0.58]}, "seebeck_mass_in_electron_masses": {"300 K": [0.81, 0.88, 1.4, 1.8], "600 K": [1.4, 1.4, 1.6, 1.8], "900 K": [1.6, 1.7, 1.7, 1.8]}, "highest_power_factor_over_relaxation_time_1e10_W_per_m_K2_s": {"300 K": 26, "600 K": 65, "900 K": 93}, "doping_at_that_power_factor_per_cm3": {"300 K": 3e+20, "600 K": 5e+20, "900 K": 7e+20}, "seebeck_coefficient_at_that_power_factor_microvolt_per_K": {"300 K": 100, "600 K": 145, "900 K": 165}, "gap_of_these_bands_eV": 0.86}, "ground_state": {"method": "r²SCAN", "program": "dft", "energy_above_hull_meV_per_atom": 0, "magnetic_order": "none"}, "notes_on_the_results": {"notes": ["The bands are r²SCAN's, corrected by a fit to HSE06's own levels at 38 k-points. Near the edges the fit misses a point that is left out of it by about 4 meV, on average.", "The bands have a gap of 0.86 eV, against a gap of 0.61 eV in r²SCAN with spin–orbit coupling.", "Within 0.3 eV of their top, the valence bands have maxima at a point near k = (0.38, 0.37, 0) (4 valleys, in one spin–orbit branch), at a point near k = (0.38, 0.37, 0) (4 valleys, in one spin–orbit branch, 0.06 eV lower), at a point near k = (0, 0.37, 0.33) (4 valleys, in one spin–orbit branch, 0.09 eV lower), at a point near k = (0.37, 0, 0.38) (4 valleys, in one spin–orbit branch, 0.10 eV lower) and further off at other points. Here k is in the reciprocal axes of the conventional cell. Valleys with a barrier of under 15 meV between them count as one. Where the coupling parts the spins, a valley that is named for a point may lie beside it.", "The undoped crystal's own electrons and holes change the coefficient by 10 μV/K or more up to 10¹⁸ per cm³ at 900 K, and the second set's often at heavier doping and lower temperature too. Those values hang on the gap, and on giving electrons and holes the same relaxation time.", "The undoped values hang on the gap, and the coefficient above all on the assumption that electrons and holes have the same relaxation time. At 600 K they hold only for a perfect crystal, since a real one's defects can outnumber so few carriers. At 300 K the gap is too wide for the sums to give them.", "The remaining notes are on the crystal's structure and ground state.", "At its size, the gap in r²SCAN is typically 20 to 40% too narrow, by our tests, and can be under half the real one."]}, "run_times": {"this_property": ["r²SCAN+SOC single point with band energies, 13 runs (12 atoms, 96 k-points): from 27 s (bands at 8 k-points) to 77 s (bands at 81 k-points) on 16 vCPUs (AMD EPYC), summing to 12 min.", "Gaussian-process model of a hybrid's correction to the bands, 3 runs: 5 to 6 s each on 4 vCPUs (AMD EPYC), summing to 16 s.", "HSE06+SOC single point with band energies, 5 runs (12 atoms, 3×3×3 k-mesh, bands at 6 k-points, light settings): 2.2 to 2.6 min each on 32 vCPUs (AMD EPYC), summing to 12 min.", "BoltzTraP2, band interpolation and Boltzmann transport (12 atoms, 22 bands, 594 irreducible k-points): 34 s on 4 vCPUs (AMD EPYC).", "BoltzTraP2, band interpolation and search for valleys (12 atoms, 22 bands, 594 irreducible k-points): 22 s on 4 vCPUs (AMD EPYC).", "Together these used 9.6 vCPU-hours."]}}